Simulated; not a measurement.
{"formula": "Cu3TeS2", "space_group": "C2/m", "property": "orbital make-up of the electronic states", "method": {"name": "r²SCAN, with Löwdin's projections of the states", "program": "our DFT code", "known_error": "In our tests on 61 crystals, our DFT code and VASP agreed within 0.05 eV on a centre and 1 point on a share nine times in ten, but another choice of orbitals often changes a share by 10 to 60% of itself, and typically moves a centre by 0.1 eV, or by 0.3 for an early metal's d and 0.7 for a metal's p."}, "notes": ["Our DFT code projects the states on free atoms' orbitals, made orthogonal by Löwdin's method, and our own script averages over energy, so counts and shares are approximate.", "A shell's centre is the mean energy of the middle 80% of its filled states, over all its element's atoms, and its marks are the means around their 10% and 90% points. Its count includes its share of the bonds, so a formally empty shell has one too.", "Energies are from the Fermi level, and states are counted down to −12 eV, or −17 for Te 5s, Te 5p and S 3p. A shell may have gaps between its marks, so its centre is a mean and needn't be a level. Weight in a distant band can pull a mark far out, and the centre too.", "Densities of states are of both spins, and are converged to about 5%, except beside narrow peaks and in dips. Those at the Fermi level are averaged over about 0.1 eV, so beside a steep edge they take in its tail.", "The rest of the states lies in shells that aren't named, such as most elements' outer s, or in no orbital, as between the atoms. Most metals' empty p shells aren't projected on, so their neighbours' counts and shares take in part of that weight.", "These states are calculated without spin–orbit coupling, which would split Te 5p."], "structure": {"cell": {"a": 20.354, "b": 3.912, "c": 6.008, "beta": 106.37}, "sites": [["Cu", "4i", 0.0542, 0, 0.405], ["Cu", "4i", 0.2666, 0, 0.8222], ["Cu", "4i", 0.3893, 0, 0.1337], ["Te", "4i", 0.3752, 0, 0.6823], ["S", "4i", 0.0572, 0, 0.7924], ["S", "4i", 0.2892, 0, 0.2484]], "relaxed_in": "r²SCAN", "starting_structure": "a calculated one from the Alexandria database"}, "values": {"filled_shells": {"Cu 3d": {"electrons_per_atom": 9.7, "centre_eV": -2.63, "lower_mark_eV": -4.3, "upper_mark_eV": -1.3}, "Te 5s": {"electrons_per_atom": 1.8, "centre_eV": -11.72, "lower_mark_eV": -13.2, "upper_mark_eV": -7.1}, "Te 5p": {"electrons_per_atom": 4.2, "centre_eV": -3.58, "lower_mark_eV": -6.0, "upper_mark_eV": -0.6}, "S 3p": {"electrons_per_atom": 4.9, "centre_eV": -3.85, "lower_mark_eV": -5.9, "upper_mark_eV": -0.7}}, "states_at_the_fermi_level_per_eV_per_atom": 0.53, "mean_states_per_eV_per_atom_in_ranges_from_the_fermi_level": {"−1.5 to 0 eV": 0.8, "−0.3 to 0 eV": 0.58, "0 to 0.3 eV": 0.44, "0 to 1.5 eV": 0.31}, "shares_at_the_fermi_level_percent": {"Cu 3d": 35, "S 3p": 35, "Te 5p": 25, "the rest": 5}, "states_at_the_fermi_level_per_eV_per_atom_of_its_element": {"Cu 3d": 0.37, "Te 5s": 0.011, "Te 5p": 0.78, "S 3p": 0.55}}, "ground_state": {"method": "r²SCAN", "program": "our DFT code", "energy_above_hull_meV_per_atom": 70, "magnetic_order": "none"}, "notes_on_the_results": {"notes": ["Within 1.5 eV of the Fermi level the density of states, per eV and atom and averaged over about 0.1 eV, is highest (1.00) at −1.40 eV. Within 1.5 eV of the Fermi level it is lowest (0.15) at the upper end of that range."]}, "run_times": {"this_property": ["Our DFT code, r²SCAN single point with density of states (12 atoms, 486 k-points, 3,468-point k-mesh for the density of states): 1.9 min on 16 vCPUs (AMD EPYC)."]}}